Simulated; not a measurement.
{"formula": "SrSn6Bi2", "space_group": "C2/m", "property": "orbital make-up of the electronic states", "method": {"name": "r²SCAN+rVV10, with Löwdin's projections of the states", "program": "our DFT code", "known_error": "In our tests on 61 crystals, our DFT code and VASP agreed within 0.05 eV on a centre and 1 point on a share nine times in ten, but another choice of orbitals often changes a share by 10 to 60% of itself, and typically moves a centre by 0.1 eV, or by 0.3 for an early metal's d and 0.7 for a metal's p."}, "notes": ["Our DFT code projects the states on free atoms' orbitals, made orthogonal by Löwdin's method, and our own script averages over energy, so counts and shares are approximate.", "A shell's centre is the mean energy of the middle 80% of its filled states, over all its element's atoms, and its marks are the means around their 10% and 90% points. Its count includes its share of the bonds, so a formally empty shell has one too.", "Energies are from the Fermi level, and states are counted down to −17 eV. A shell may have gaps between its marks, so its centre is a mean and needn't be a level. Weight in a distant band can pull a mark far out, and the centre too.", "Densities of states are of both spins, and are converged to about 5%, except beside narrow peaks and in dips. Those at the Fermi level are averaged over about 0.1 eV, so beside a steep edge they take in its tail.", "The rest of the states lies in shells that aren't named, such as most elements' outer s, or in no orbital, as between the atoms. Most metals' empty p shells aren't projected on, so their neighbours' counts and shares take in part of that weight.", "The empty d shell of Sr is projected on for the shares, and not for the counts.", "The d shell of Sr is wide enough to take in part of the neighbours' states, so its weight at the Fermi level can be too high.", "These states are calculated without spin–orbit coupling, which would split Bi 6p and Sn 5p."], "values": {"filled_shells": {"Sn 5s": {"electrons_per_atom": 1.6, "centre_eV": -7.09, "lower_mark_eV": -9.8, "upper_mark_eV": -2.5}, "Sn 5p": {"electrons_per_atom": 2.6, "centre_eV": -3.0, "lower_mark_eV": -8.0, "upper_mark_eV": -0.8}, "Bi 6s": {"electrons_per_atom": 1.8, "centre_eV": -10.89, "lower_mark_eV": -12.3, "upper_mark_eV": -6.1}, "Bi 6p": {"electrons_per_atom": 3.3, "centre_eV": -2.54, "lower_mark_eV": -6.5, "upper_mark_eV": -0.8}}, "states_at_the_fermi_level_per_eV_per_atom": 0.33, "mean_states_per_eV_per_atom_in_ranges_from_the_fermi_level": {"−1.5 to 0 eV": 0.49, "−0.3 to 0 eV": 0.34, "0 to 0.3 eV": 0.34, "0 to 1.5 eV": 0.46}, "shares_at_the_fermi_level_percent": {"Sn 5p": 54, "Bi 6p": 17, "Sn 5s": 16, "Sr 4d": 7, "Bi 6s": 1, "the rest": 4}, "states_at_the_fermi_level_per_eV_per_atom_of_its_element": {"Sr 4d": 0.19, "Sn 5s": 0.077, "Sn 5p": 0.27, "Bi 6s": 0.021, "Bi 6p": 0.26}}, "structure": {"cell": {"a": 8, "b": 10.664, "c": 6.639, "beta": 104.97}, "sites": [["Sr", "2a", 0, 0, 0], ["Sn", "4h", 0, 0.138, 0.5], ["Sn", "8j", 0.1681, 0.281, 0.2059], ["Bi", "4i", 0.447, 0, 0.2646]], "relaxed_in": "r²SCAN+rVV10", "starting_structure": "a calculated one from the Alexandria database"}, "ground_state": {"method": "r²SCAN+rVV10", "program": "our DFT code", "energy_above_hull_meV_per_atom": 74, "magnetic_order": "none"}, "notes_on_the_results": {"notes": ["Within 1.5 eV of the Fermi level the density of states, per eV and atom and averaged over about 0.1 eV, is highest (0.80) at −1.40 eV. Within 1.5 eV of the Fermi level it is lowest (0.31) at −0.50 eV."]}, "run_times": {"this_property": ["Our DFT code, r²SCAN+rVV10 single point with density of states, 2 runs (9 atoms, 6×6×6 k-mesh, 1,210-point k-mesh for the density of states): 41 to 49 s each on 16 vCPUs (AMD EPYC).", "Of these, the runs added for the analysis of the shells (methods run: r²SCAN+rVV10) used 11 vCPU-minutes.", "Of these, the runs added for the analysis of the Fermi level (methods run: r²SCAN+rVV10) used 13 vCPU-minutes.", "A calculation may also rest on runs that weren't added for it."]}}